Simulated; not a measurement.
{"step": "MoCp(CO)2(NO)* → MoCp(CO)2* + NO*", "abbreviations": {"Cp": "cyclopentadienyl, C5H5"}, "face": "Mo(321)", "about": "Part of a network of reactions for the thermal atomic layer deposition of Mo on itself. The slab was cut from the crystal at rev-vdW-DF2's lattice (a = 3.149 Å), and is 8.2 Å thick, with its lowest 45% of atoms held. It has narrow (110) terraces, between close-packed steps. In rev-vdW-DF2's tests of this slab with Cl, CO and an adatom, a finer k-mesh than the energies' moved an energy of adsorption by up to 0.02 eV (0.9%), a wider cell (where the site was the same) by 0.010 eV (0.5%), and more held layers by 0.007 eV (0.4%), where the percentages are of those energies' mean size.", "method": "Plane-wave PAW DFT in our DFT code. rev-vdW-DF2 made the structures and vibrations, from starts that learned potentials proposed, and r²SCAN+rVV10, optB88-vdW and RPBE are single points on those structures. optB88-vdW is close kin to rev-vdW-DF2, so their agreement shows little, and RPBE has no dispersion, so it binds large fragments too weakly. A star marks what is adsorbed. Each fragment is alone in its cell on a clean face, where a film that grows is crowded and rough. Energies are electronic, with no zero-point energy unless they say so. The slab is Mo99, with its lowest 45 atoms held, in a cell of 1.67 nm² by 25 Å, with a dipole correction. Its k-mesh is 2×2 shifted for structures and 2×2 shifted for energies, which are extrapolated from a Gaussian smearing of 0.2 eV. Each energy had a search for lower electronic states. rev-vdW-DF2's also tested for a magnet, and the other methods have spin only where it found one. Wavenumbers are with the slab held still, so by the reduced mass the stretch of a bond to one of its atoms is too low, by up to about half where that atom is much the lighter. Reactants and products are each at their lowest found, and apart, from runs that aren't among those timed here. For a metal complex that any cycle doses, a whole silane, H2, O2, O3 and N2O, that is only among the forms in which it lands from the gas. Free molecules and solids were relaxed in rev-vdW-DF2 too, in cells and meshes of their own, and each method has one cutoff for them and the slab. Atoms count as bonded within 1.22 times the sum of their covalent radii plus 0.1 Å, and hollows of different stacking aren't told apart.", "search": "The learned potential PET-MAD began 18 scans and 40 guesses with the bonds half made, and refined the lowest, which it also tried at 24 other places. Another learned potential climbed from 32 copies of the lowest tops. DFT tried 3 of the lowest paths, and a lower one may exist. Moves between sites and conformers are taken to be faster than the step. One calculator jumped between all these structures, which is the likely cause of any warning on its trajectory's energy.", "known_errors": ["Against 15 barriers of small molecules on Ru, Rh, Ir and NiAl, derived from measurements (three are those of functionals that match molecular beams, one of them RPBE), the mean absolute error was 0.41 eV (46% of the mean size) in rev-vdW-DF2, 0.50 (55%) in r²SCAN+rVV10, 0.35 (39%) in optB88-vdW and 0.16 (18%) in RPBE. On average rev-vdW-DF2 put the 7 from the gas 0.56 eV (77%) too low, the 5 splittings on the surface 0.29 eV (31%) too low and the 3 recombinations 0.28 eV (22%) too high. In rev-vdW-DF2, 29 differences between them of over 0.2 eV (0.87 on average) were 58% off, and 86% had the right sign. So rev-vdW-DF2 missed our pass mark (0.2 eV and 25%, with differences under 50% off and 85% right in sign). RPBE met it. Trends between faces are barely tested. No measured case had a halogen, a precursor or a large ligand, or was on Mo or a silicide.", "In all 26 whole reactions that were checked against tabulated enthalpies (of metal halides, carbonyls and RuO₄), all four methods put the way from the gaseous precursor to the film too far uphill, by a mean 1.6 to 1.9 eV a molecule (47% to 57% of the mean size). Their spread doesn't show this error, and how it's shared among the steps is unknown.", "A random 162 steps were searched again on PET-MAD alone, about three times as hard and from another seed. In rev-vdW-DF2 its top was over 0.1 eV lower (about 14% of a typical barrier) in 24, and that much higher in 11. Only 10 of the lower ones were converged saddles that lead to the products, and those were at most 0.5 eV lower.", "As a test of the program alone, VASP made r²SCAN+rVV10 single points on the same structures for 1099 steps of smaller fragments without spin. Its barriers differed from our DFT code's by a mean 0.004 eV (0.6% of their mean size), and by at most 0.03."], "outcome": "On the lowest proposed path DFT couldn't converge this step's saddle, so the barrier is only an estimate, which may be too high or too low. The top is no stationary point: DFT relaxed it with its reacting coordinates held where PET-MAD's path was highest, and with springs on any other bond within the adsorbate that was about to part. ", "reaction_energy_eV": {"rev-vdW-DF2": -0.19, "r²SCAN+rVV10": -0.25, "optB88-vdW": -0.11, "RPBE": -0.42, "range": "0.31 eV, 128% of their mean size (0.14 eV without RPBE)", "signs": "agree"}, "in_rev-vdW-DF2": {"apart": {"MoCp(CO)2(NO)*": "Mo to 5 Mo; C to 3 Mo; O to 2 Mo (×3); C to 4 Mo; N to 3 Mo", "MoCp(CO)2*": "Mo to 6 Mo; C to 1 Mo; C to 3 Mo; O to 2 Mo (×2); C to 4 Mo", "NO*": "N to 3 Mo; O to 1 Mo"}, "at_the_top": {"bonds_to_the_slab_Å": {"Mo1–Mo(s)": [2.88, 2.89, 2.92, 2.93, 2.96], "C12–Mo(s)": [2.15, 2.17, 2.38], "O13–Mo(s)": [2.11, 2.25], "C14–Mo(s)": [2.19, 2.27, 2.28, 2.33], "O15–Mo(s)": [2.16, 2.21, 2.39], "N16–Mo(s)": [2.0, 2.02, 2.62], "O17–Mo(s)": [1.95, 2.15]}, "own_bonds_Å": {"Mo1–C2": 2.34, "Mo1–C4": 2.35, "C2–C4": 1.43, "Mo1–C6": 2.37, "C4–C6": 1.42, "Mo1–C8": 2.37, "C6–C8": 1.42, "Mo1–C10": 2.35, "C2–C10": 1.43, "C8–C10": 1.43, "Mo1–C12": 2.12, "C12–O13": 1.4, "Mo1–C14": 2.09, "C14–O15": 1.43, "N16–O17": 1.64}, "bader_charge_e": -3.75, "bader_charges_e": {"Mo1": 1.03, "C2": -0.13, "C4": -0.12, "C6": -0.11, "C8": -0.12, "C10": -0.13, "C12": -0.34, "O13": -1.06, "C14": -0.51, "O15": -1.05, "N16": -0.78, "O17": -0.79}, "work_function_eV": {"clean": 4.46, "with_it": 4.33}, "d_band_centre_of_the_bonded_atoms_when_clean_eV": -0.18, "largest_move_of_a_slab_atom_Å": 0.31, "wavenumbers_cm-1": "579i 45 48 71 85 130 134 164 181 234 252 308 311 323 330 336 377 413 422 435 448 496 509 537 584 587 589 774 798 810 813 821 824 871 885 897 994 995 1041 1050 1110 1240 1347 1351 1409 1414 3125 3137 3146 3152 3167", "structure_Å": "Mo1 0.00 0.00 1.29; C2 -0.28 -1.31 3.21; H3 -0.53 -2.37 3.16; C4 -1.21 -0.23 3.29; H5 -2.30 -0.32 3.25; C6 -0.48 0.98 3.39; H7 -0.90 1.98 3.44; C8 0.91 0.66 3.37; H9 1.73 1.36 3.40; C10 1.03 -0.76 3.26; H11 1.96 -1.32 3.24; C12 1.84 0.73 0.53; O13 3.02 0.46 1.23; C14 -1.55 -1.00 0.30; O15 -2.05 -2.23 0.82; N16 -1.74 2.19 1.02; O17 -3.01 3.10 1.53; Mo(s) -0.14 -0.63 -1.53; Mo(s) -2.16 0.94 -0.51; Mo(s) 0.36 2.25 -0.54; Mo(s) 2.25 -1.34 0.10; Mo(s) -0.01 -2.67 0.07; Mo(s) 2.26 0.78 -1.59; Mo(s) 4.70 0.09 0.01; Mo(s) -2.57 -1.95 -1.49; Mo(s) -2.48 -4.18 0.01; Mo(s) -1.69 3.94 0.07; Mo(s) -4.28 2.66 0.12"}}, "notes": ["Whatever has over nine atoms other than H is in a wider cell than the rest. Each energy is taken against its own cell's clean slab."], "doubts": ["Some of these results are doubtful; see the notes after them."], "notes_on_the_results": {"doubts": ["On PET-MAD the molecule broke as it landed in 11 of 64 tries, so it probably also has a faster way to split than this one."]}, "run_times": ["a search for a fragment's poses with the learned potential PET-MAD (116 atoms): 891 s on 16 vCPUs (AMD EPYC).", "a search for a step's saddles with the learned potential PET-MAD (116 atoms): 1,552 s on 16 vCPUs (AMD EPYC).", "rev-vdW-DF2 search for a saddle and its ends in our DFT code, with the learned potential PET-MAD choosing the steps, 2 runs (116 atoms): 1,447 to 6,493 s each on 16 vCPUs (AMD EPYC, Intel Xeon).", "rev-vdW-DF2 relaxation of a slab in our DFT code (99 atoms): 82 s on 16 vCPUs (AMD EPYC).", "rev-vdW-DF2 single point on a slab in our DFT code, with a search for lower electronic states, 3 runs (99 to 116 atoms): 57 to 1,825 s each on 16 vCPUs (AMD EPYC, Intel Xeon).", "r²SCAN+rVV10 single point on a slab in our DFT code, with a search for lower electronic states, 2 runs (99 to 116 atoms): 197 to 308 s each on 16 vCPUs (AMD EPYC).", "optB88-vdW single point on a slab in our DFT code, with a search for lower electronic states, 2 runs (99 to 116 atoms): 77 to 90 s each on 16 vCPUs (AMD EPYC).", "RPBE single point on a slab in our DFT code, with a search for lower electronic states, 2 runs (99 to 116 atoms): 51 to 157 s each on 16 vCPUs (AMD EPYC, Intel Xeon).", "searches for saddles and their ends with a learned potential, and not DFT (116 atoms): 26 s on one shared H100.", "rev-vdW-DF2 force constants of an adsorbate by finite differences in our DFT code, 3 runs (116 atoms): 973 to 5,347 s each on 16 vCPUs (AMD EPYC, Intel Xeon)."]}